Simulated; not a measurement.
{"formula": "MnB4", "space_group": "Pnnm", "property": "thermal expansion", "method": {"name": "the quasi-harmonic approximation to first order (Grüneisen's relation), by finite displacements in r²SCAN", "program": "The DFT code for the forces and stresses, with our own scripts for the phonons and their sums", "known_error": "In our test of r²SCAN on 24 metals, mostly elements, the mean coefficient near 300 K was typically 10% from the measured one, and nine in ten were within 27%, while along an axis r²SCAN and PBEsol differed by up to 7 × 10⁻⁶/K in seven metals, and by 17 in a layered one."}, "notes": ["The phonons are frozen waves at 2 special wavevectors, in supercells of up to 40 atoms, with the crystal pulled and pushed by up to 0.8%.", "The modes and the stiffness are kept as at 0 K, so above 300 K a real crystal's coefficient usually rises further than these do.", "The full quasi-harmonic approximation, which lets the crystal soften as it swells and here, as a simplification, takes each frequency as a straight line in the strain, is no surer than the first order.", "In our test, a finer set of wavevectors typically moved the Grüneisen parameter of a group of modes by under 0.1, but by up to 0.4, and its mean frequency by up to 6%.", "The listed modes are at the volume of 0 K, and their Grüneisen parameters are for pressure from all sides. A single mode's is less sure than a group's, above all at a low frequency.", "In a metal the axes are much less sure than their mean.", "Left out are defects, melting and other changes of phase, and any anharmonicity beyond the modes' shift with strain.", "The spins are held in their order of 0 K at every temperature, so the change of volume as that order is lost, as in Invar, is left out too, as is their heat capacity.", "Heat's excitation of an ion's low-lying d or f levels isn't calculated, so where such levels are unequally filled the axes can be far off.", "In our test of r²SCAN on magnetic metals, the mean coefficient was 1% too high for Fe, 18% too high for Co, 19% too low for Ni (against values from memory), and 2.4 times the measured one for Cr, which is near its Néel point.", "A mean coefficient is over the directions, and at one temperature unless a range is named. The bulk moduli are Reuss's bound. Those at 0 and 300 K are the static lattice's at those temperatures' volumes, so they have only the softening that comes from swelling. The modes are grouped by frequency, and their Grüneisen parameters are weighted by heat capacity. Those, the thermal pressures and any compliances are at the volume of 0 K with zero-point motion, and the mean coefficient is the thermal pressure over three times the modulus there.", "Wavevectors q are in the reciprocal axes of the conventional cell.", "The remaining notes are on the crystal's structure and ground state.", "r²SCAN can give a metal moments that are too large, or that the real one lacks, and can choose the wrong order."], "caution": "Some of these results are doubtful; see the notes after them.", "structure": {"cell": {"a": 4.594, "b": 5.336, "c": 2.938}, "sites": [["Mn", "2a", 0, 0, 0], ["B", "4g", 0.1666, 0.3691, 0], ["B", "4g", 0.2345, 0.6835, 0]], "relaxed_in": "r²SCAN", "starting_structure": "a calculated one from the Materials Project"}, "values": {"mean_linear_expansion_at_300_K_1e-6_per_K": 5.0, "expansion_by_axis_at_300_K_1e-6_per_K": {"a": 6.9, "b": 3.1, "c": 5.2}, "thermal_pressure_by_axis_at_300_K_MPa_per_K": {"a": 4.4, "b": 3.8, "c": 3.6}, "compliances_at_0_K_per_TPa": {"S11": 1.95, "S22": 1.12, "S33": 2.02, "S12": -0.13, "S13": -0.36, "S23": -0.15}, "mean_linear_expansion_by_temperature_1e-6_per_K": {"100 K": null, "200 K": 3.0, "300 K": 5.0, "400 K": 6.3, "500 K": 7.1, "700 K": 7.9, "1000 K": 8.4, "1300 K": 8.7}, "mean_linear_expansion_from_300_to_1000_K_1e-6_per_K": 7.5, "fully_quasi_harmonic_expansion_at_300_K_1e-6_per_K": 5.1, "mean_gruneisen_parameter_at_300_K": 1.23, "mean_frequency_by_third_of_the_modes_cm-1": {"lowest": 345, "middle": 582, "highest": 789}, "gruneisen_parameter_by_third_of_the_modes": {"lowest": 1.2, "middle": 1.3, "highest": 1.3}, "part_of_mean_expansion_by_third_of_the_modes_1e-6_per_K": {"lowest": 2.3, "middle": 1.7, "highest": 1.1}, "thermal_pressure_at_300_K_MPa_per_K": 4.0, "zero_point_swelling_percent_of_volume": 1.1, "volume_at_300_K_Å3_per_atom": 7.29, "density_at_300_K_g_per_cm3": 4.47, "static_bulk_modulus_GPa": 272, "bulk_modulus_at_0_K_GPa": 262, "bulk_modulus_at_300_K_GPa": 260, "heat_capacity_at_constant_pressure_at_300_K_J_per_K_mol_atoms": 14.2, "specific_heat_at_300_K_J_per_g_K": 0.722, "calculated_wavevectors": [{"at": "q = (1/4, 1/2, 0)", "percent_of_zone": 50.0, "modes_as_cm-1_and_gruneisen_parameter": [[232, 1.03], [232, 1.03], [246, 1.22], [246, 1.22], [354, 1.61], [354, 1.61], [409, 1.28], [409, 1.28], [419, 1.18], [419, 1.18], [444, 1.13], [444, 1.13], [504, 1.22], [504, 1.22], [558, 1.41], [558, 1.41], [635, 1.18], [635, 1.18], [660, 1.6], [660, 1.6], [665, 1.36], [665, 1.36], [703, 1.46], [703, 1.46], [713, 1.41], [713, 1.41], [896, 1.04], [896, 1.04], [948, 1.02], [948, 1.02]]}, {"at": "q = (1/4, 1/2, 1/2)", "percent_of_zone": 50.0, "modes_as_cm-1_and_gruneisen_parameter": [[272, 0.87], [272, 0.87], [308, 1.32], [308, 1.32], [383, 1.6], [383, 1.6], [399, 1.1], [399, 1.1], [426, 0.79], [426, 0.79], [484, 1.15], [484, 1.15], [602, 1.17], [602, 1.17], [634, 1.49], [634, 1.49], [645, 1.09], [645, 1.09], [658, 1.37], [658, 1.37], [680, 1.34], [680, 1.34], [720, 1.39], [720, 1.39], [742, 1.25], [742, 1.25], [889, 1.07], [889, 1.07], [931, 1.03], [931, 1.03]]}]}, "measured": ["Measured on MnB4 (monoclinic, Peierls-distorted, P21/c): bulk modulus 254 GPa (synchrotron powder X-ray diffraction in diamond anvil cell).", "Measured on MnB4 (monoclinic): density 4.45 g/cm³ (theoretical density).", "Measured on MnB4 (monoclinic): density 4.45 g/cm³ (theoretical density from lattice).", "Measured on MnB4 (C2/m): volume 7.33 Å³/atom (diffraction)."], "ground_state": {"method": "r²SCAN", "program": "dft", "energy_above_hull_meV_per_atom": 0, "magnetic_order": "antiferromagnetic"}, "notes_on_the_results": {"notes": ["The wavevectors were chosen by the learned potential PET-OMat, which gives 5.8 × 10⁻⁶/K for the mean coefficient at 300 K, on a structure that the potential relaxed and DFT didn't. To judge by it, this set may miss the mean coefficient by 0.4 × 10⁻⁶/K, and an axis by 0.8.", "At 100 K these wavevectors give a mean coefficient of 0.6 × 10⁻⁶/K, which may be far off and isn't counted as a result, since they stand poorly for the lowest modes.", "No mode at these wavevectors has a negative Grüneisen parameter.", "In DFT the crystal has no imaginary mode at the wavevectors that were calculated for these numbers, near the volume that zero-point motion gives it. The electrons are smeared by 0.25 eV, which can hide an instability that comes from states near the Fermi level. The crystal is stable throughout the zone in the learned potential PET-OMat, on a structure that the potential relaxed and DFT didn't.", "A separate calculation of its harmonic spectrum, by frozen waves, found no imaginary mode at its own wavevectors."]}, "run_times": {"this_property": ["The learned potential PET-OMat, relaxation, and quasi-harmonic phonons in supercells (10-atom unit cell): 2.0 min on 4 vCPUs (Intel Xeon).", "r²SCAN single point, 78 runs (spin-polarised): from 9 s (10 atoms, 792 k-points) to 66 s (40 atoms, 120 k-points) on 16 vCPUs (AMD EPYC), summing to 51 min.", "Together these used 14 vCPU-hours."]}}